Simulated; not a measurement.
{"formula": "Ag2NiO3", "space_group": "P-3m1", "property": "magnetic ordering temperature, exchange couplings and magnons", "method": {"name": "r²SCAN linear response, with a classical Monte Carlo", "program": "The DFT code and UppASD 6.0.2"}, "notes": ["The spins are turned slightly, with all the electrons free to relax, and the energy is mapped on E = −Σ J e·e over pairs of unit vectors, so a positive J favours parallel spins.", "The response leaves out the U with which the crystal was relaxed.", "The Curie–Weiss temperature is much rougher than an ordering temperature, and can have the wrong sign where couplings compete.", "A coupling's neighbours are the number of such pairs that an atom of its first site has, on average.", "An element's sites are numbered as they come in the structure.", "The remaining notes are on the crystal's structure and ground state.", "A non-collinear magnetic order, of which none was calculated, may be lower.", "r²SCAN+U can choose the wrong magnetic order, or give one to a crystal that really has none."], "caution": "Some of these results are doubtful; see the notes after them.", "values": {"curie_temperature_K": 424, "mean_field_temperature_K": 538, "curie_weiss_temperature_K": -203, "model_keeps_the_order": true, "magnon_bandwidth_meV": 702, "mean_spins_with_what_they_induce_μB": {"Ag": 0.6, "Ni": 1.21}, "chief_couplings": [{"pair": "Ag–Ag", "distance_Å": 3.05, "neighbours": 6, "spins": "parallel", "J_meV": 3.0}, {"pair": "Ag–Ag", "distance_Å": 3.45, "neighbours": 3, "spins": "parallel", "J_meV": 6.3}, {"pair": "Ag–Ag", "distance_Å": 4.61, "neighbours": 3, "spins": "parallel", "J_meV": 19.5}, {"pair": "Ni–Ni", "distance_Å": 3.05, "neighbours": 6, "spins": "parallel", "J_meV": -4.9}, {"pair": "Ni–Ni", "distance_Å": 6.11, "neighbours": 6, "spins": "parallel", "J_meV": 4.9}, {"pair": "Ag–Ni", "distance_Å": 3.21, "neighbours": 3, "spins": "opposed", "J_meV": -0.6}, {"pair": "Ag–Ni", "distance_Å": 4.43, "neighbours": 3, "spins": "opposed", "J_meV": -20.7}, {"pair": "Ag–Ni", "distance_Å": 9.04, "neighbours": 3, "spins": "opposed", "J_meV": 1.4}]}, "structure": {"cell": {"a": 3.053, "c": 8.335}, "sites": [["Ag", "2d", "1/3", "2/3", 0.3219], ["Ni", "1a", 0, 0, 0], ["O", "1b", 0, 0, 0.5], ["O", "2d", "1/3", "2/3", 0.8746]], "relaxed_in": "r²SCAN+U (U = 2.4 eV on Ni)", "starting_structure": "a calculated one from the Open Quantum Materials Database"}, "ground_state": {"method": "r²SCAN+U", "program": "dft", "energy_above_hull_meV_per_atom": 127, "magnetic_order": "ferrimagnetic"}, "notes_on_the_results": {"notes": ["An oxide or a halide without a gap is often a false metal, whose couplings can be far from the real crystal's.", "In this calculation it is a metal. The moment on O1 (0.55 μB) counts as induced, and not as a spin. Induced moments are by Hirshfeld's partitioning. Divalent silver is like divalent copper, for which KCuF₃ came out over four times too warm, and it has hardly been tested here.", "All of one atom's couplings add up to: Ag +153, Ni +102 meV. In such a sum each counts as positive where it favours this order. The model fades them out between 12 and 24 Å, and each sum is of the faded ones, though the chief couplings are given whole. In the model, parallel spins lie 76 meV per spin above this order, with the structure held.", "In the model this order is stable against every small turn, so no spiral, canting or other order lies lower.", "Pairs with the small moments of Ag carry 86% of the couplings. Such moments change their size as they turn, which the model leaves out, so the temperatures are rough.", "The magnons are from linear spin-wave theory without anisotropy, and long waves travel at 84 km/s. The higher magnons would be broadened by the electrons' spin flips.", "The response is on a k-mesh of 1,536 points, with a smearing of 0.1 eV.", "A metal's distant couplings converge slowly. In our test on 142 metals of up to 16 atoms, by the force theorem, a k-mesh 1.5 times as fine, with the couplings faded out by 36 Å, changed the mean-field temperature by a median 1%. It changed those stiffnesses and magnon speeds that we would give as values by a median 3%, and one in ten by over 14%, and it reversed the order's stability against small turns in 9 of the metals.", "The remaining notes are on the crystal's structure and ground state.", "The crystal comes out as a metal with its U, which suits insulators: a U favours moments, and an order of charges or orbitals that would open a gap can be missed."]}, "run_times": {"this_property": ["r²SCAN single point (6 atoms, 243 k-points, spin-polarised, light settings): 8 s on 4 vCPUs (AMD EPYC).", "r²SCAN single point with exchange couplings (6 atoms, 1,536 k-points, spin-polarised): 8.2 min on 4 vCPUs (Intel Xeon).", "UppASD, classical Heisenberg Monte Carlo temperature scan with the model's ground state and spin waves (3 spins and 3,906 couplings per cell, supercells of some thousands of spins): 5.5 min on 4 vCPUs (AMD EPYC).", "Together these used 55 vCPU-minutes."]}}